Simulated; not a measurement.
{"formula": "Mg", "space_group": "Im-3m", "property": "electron–phonon coupling and superconductivity", "method": {"name": "Harmonic phonons and their coupling to the electrons by linear response in r²SCAN, without spin–orbit coupling, and then the isotropic Eliashberg equations, with an assumed μ* of 0.13, the conventional value (arXiv:cond-mat/9604124), which we take at the phonons' root mean square energy", "program": "dft", "known_error": "In our tests on 39 superconductors it gave 0.3 to 5.5 times the measured transition temperature, and typically 1.3 times, on 20 its λ was typically 1.5 times the value inferred from experiment, and a few metals that hardly superconduct, or don't, got transitions of up to 12 K."}, "notes": ["The mesh of phonons stands for a supercell 18 Å wide. The electrons' smearing of 0.4 eV, with which the phonons were calculated, can hide a weak charge-density wave. For the sums over the Fermi surface, the phonons and their coupling were interpolated onto a much denser mesh.", "A transition temperature of zero means that none was found down to 0.1 K.", "Our own script gets the gap at 0 K, which is Δ and not 2Δ, from the isotropic transition by Mitrović's fit, the coherence length from that gap, and the penetration depth from λ and the plasma energy, as means over directions for a crystal without defects.", "The remaining notes are on the crystal's structure and ground state.", "A real form can lie above another if it is made at high pressure or temperature. DFT can also misrank two forms, as r²SCAN puts rutile above anatase, and hcp Co above bcc."], "caution": "Some of these results are doubtful; see the notes after them.", "structure": {"cell": {"a": 3.558}, "sites": [["Mg", "2a", 0, 0, 0]], "relaxed_in": "r²SCAN", "starting_structure": "a calculated one from the Materials Project"}, "values": {"electron_phonon_coupling_lambda": 0.43, "most_strongly_coupled_share_of_the_zone_that_gives_half_of_lambda_percent": 15, "superconducting_temperature_K": 0.1, "superconducting_temperature_at_other_mu_star_K": {"0.10": 0.26, "0.16": 0}, "superconducting_temperature_anisotropic_K": 0.15, "superconducting_temperature_by_mcmillans_formula_K": 0.21, "superconducting_temperature_by_allen_and_dynes_formula_K": 0.22, "superconducting_gap_meV": 0.016, "london_penetration_depth_nm": 29, "coherence_length_nm": 12000, "sommerfeld_coefficient_with_phonon_enhancement_mJ_per_K2_per_mol_of_formula_units": 1.3, "states_of_both_spins_at_fermi_level_per_eV_per_atom": 0.39, "plasma_energy_eV": 8.3, "root_mean_square_fermi_speed_1e6_m_per_s": 1.23, "coupling_weighted_logarithmic_mean_phonon_energy_meV": 5.8, "coupling_weighted_root_mean_square_phonon_energy_meV": 17, "lambda_times_mean_square_phonon_energy_meV2": 130, "phonon_energy_below_which_half_of_lambda_lies_meV": 9.8, "highest_phonon_energy_meV": 33}, "measured": ["Measured on Mg (hex, P63/mmc): Sommerfeld coefficient 1.3 mJ/(K²·mol of atoms).", "Measured on Mg (phase not stated): Sommerfeld coefficient 1.36 mJ/(K²·mol of atoms) (1.8 to 4.2 K, low-temperature calorimetry).", "Measured on Mg (P63/mmc): Sommerfeld coefficient 1.3 mJ/(K² mol of atoms) (from the heat capacity).", "Measured on Mg (P63/mmc): electron–phonon coupling constant 0.35 (recommended thermodynamic lambda).", "Measured on Mg (hcp, P63/mmc): electron–phonon coupling constant 0.29 (tunnelling, proximity tunnel effect)."], "ground_state": {"method": "r²SCAN", "program": "dft", "energy_above_hull_meV_per_atom": 29, "magnetic_order": "none"}, "notes_on_the_results": {"notes": ["The anisotropic transition temperature is from equations that let the gap vary over the Fermi surface, and follow the density of states away from the Fermi level. At a quarter of that temperature, the middle 90% of the states at the Fermi level have gaps of 0.011 to 0.029 meV, a spread of 90% of their mean. With a transition under 1 K, that spread is unsure, and isn't among the values.", "With an eighth of the points on the mesh for the Fermi surface, λ comes out 13% higher, and the transition within 0.1 K. That is usually mostly the coarser mesh's own error, and no error bar. The full mesh's density of states is within 3% of the converged one. There were 2 runs, in which the phonons' mesh, the k-points and the Fermi surface's mesh stood for supercells of the following widths. At 15, 46 and 117 Å, the softest phonons depended much on their interpolation, and λ was 0.41. The run at 18, 55 and 136 Å gave this result. Since another run had very soft or imaginary phonons, the crystal may be nearly unstable, and the result is rougher than usual.", "The remaining notes are on the crystal's structure and ground state.", "The crystal lies 29 meV per atom above another structure of this formula, a measured one (COD 9012001) in space group P6_3/mmc."]}, "run_times": {"this_property": ["r²SCAN single point (1 atom, 8×8×8 k-mesh): 4 s on 4 vCPUs (Intel Xeon).", "r²SCAN relaxation, 2 runs (1 atom, 2 steps): 7 s (16×16×16 k-mesh) and 8 s (8,788 k-points) on 4 vCPUs (Intel Xeon).", "r²SCAN DFPT electron–phonon coupling with its ground state, Boltzmann resistivity and Eliashberg equations, 2 runs (1 atom): 68 s (15×15×15 k-mesh, 5×5×5 q-mesh, 38×38×38 fine k- and q-mesh) and 1.9 min (18×18×18 k-mesh, 6×6×6 q-mesh, 44×44×44 fine k- and q-mesh) on 16 vCPUs (Intel Xeon).", "Together these used 50 vCPU-minutes."]}}